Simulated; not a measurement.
{"formula": "WNiP2", "space_group": "P6_3/mmc", "property": "optical response and colour of a metal", "method": {"name": "r²SCAN", "program": "dft", "known_error": "In our tests on 21 metals, its reflectance near 633 nm missed the measured one by 4 percentage points in the median, but by 19 to 28 in copper, TiN and AuAl₂, and in an earlier test by 38 in VN."}, "notes": ["The spectrum is that of independent particles, without local fields or spin–orbit coupling. The free electrons' damping isn't calculated, but taken as 0.1 eV. The transitions between bands are smeared by 0.1 eV, and their lifetimes, which would smooth peaks and dips, are left out.", "A reflectance is a flat surface's at normal incidence, and the colour is that of its mirror reflection in daylight. They and ε are means over polarisations. The film is free-standing and has that mean ε, and the sunlight is AM1.5G. The sphere is far smaller than the wavelength, and a value for a range is a mean over photon energy. The dip is the lowest clear local minimum from 390 to 750 nm, and its place is only rough.", "The lowest plasmon is taken as the first energy at which ε₁ rises through zero with an ε₂ under 2, or under 5 if that zero is sharp. The strongest peak of energy loss can lie far higher. Over 8 eV ε₁ often grazes zero, so the plasmon can be many eV wide, and another zero could have counted. Its energy hasn't been tested against measurement."], "caution": "The crystal's structure or ground state is in some doubt; see the notes after the results.", "values": {"unscreened_plasma_energy_of_free_electrons_eV": 3.49, "least_unscreened_plasma_energy_over_polarisations_eV": 3.41, "polarisation_of_plasmon_and_onset": "none, as they are those of the mean ε", "lowest_plasmon_eV": 22.41, "interband_onset_eV": null, "reflectance_percent": {"450 nm": 50, "550 nm": 46, "633 nm": 46, "650 nm": 46}, "permittivity_at_633_nm": {"ε1": 11, "ε2": 17}, "dip_in_reflectance": {"wavelength_nm": 740, "reflectance_percent": 45}, "interband_ε2": {"0.5 eV": 29, "0.75 eV": 33, "1 eV": 25, "1.25 eV": 20, "1.5 eV": 17, "2 eV": 17, "3 eV": 17, "5 eV": 12}, "colour_CIELAB": {"L*": 74, "a*": 1, "b*": -3, "C*": 3}, "sunlight_absorbed_by_an_opaque_piece_percent": 50, "daylight_through_a_10_nm_film_percent": 25, "width_of_hyperbolic_range_eV": 0.0, "absorption_of_a_small_sphere_in_water_um2_per_um3": {"400 to 700 nm": 10, "700 to 1350 nm": 5.5}, "mean_interband_ε2_from_800_to_2500_nm": 25}, "structure": {"cell": {"a": 3.334, "c": 11.163}, "sites": [["W", "2b", 0, 0, 0.25], ["Ni", "2a", 0, 0, 0], ["P", "4f", "1/3", "2/3", 0.1129]], "relaxed_in": "r²SCAN", "starting_structure": "a calculated one from the Materials Project"}, "ground_state": {"method": "r²SCAN", "program": "dft", "energy_above_hull_meV_per_atom": 0, "magnetic_order": "none"}, "notes_on_the_results": {"notes": ["The free electrons' plasma energy is 3.49 eV (3.4 across c and 3.7 along c). The mean ε₁ first rises through zero at 0.57 eV, but with an ε₂ of 37 that is too damped to count as a plasmon. The lowest zero that is sharp, or has little loss, is the plasmon at 22.41 eV.", "Up to 8 eV, the mean ε₂ of the transitions between bands has local peaks of 34 at 0.7 eV, 20 at 2.7 eV and 14 at 5.5 eV. It is already over 1 at 0.3 eV, the lowest energy that is looked at, so no onset is given. A clear window, in which it stays under 1 just above the plasmon, is looked for only where the plasmon lies under 5 eV.", "The absorption of a small sphere of it in water has no strong, clear peak between 0.5 and 5 eV, but rises to 35 μm² per μm³ by 5 eV. The sphere's plasmon needs ε₁ near −3.5 and a small ε₂.", "From 6.41 eV to 6.88 eV, ε₁ is negative for one polarisation and positive for another, and that is the widest of several such stretches. But to count as hyperbolic it has to be larger in size than ε₂ in both, and no such range is 0.05 eV wide. Within that stretch it comes nearest at 6.58 eV, where ε is 1.9 + 12i across c and −2.2 + 13i along c.", "The remaining notes are on the crystal's structure and ground state.", "Learned potentials relaxed some other structures of this formula and put them higher, and DFT didn't calculate them, so one may still be lower."]}, "run_times": {"this_property": ["r²SCAN single point with independent-particle optics (8 atoms, 676 k-points, 55 empty bands): 5.7 min on 4 vCPUs (AMD EPYC)."]}}